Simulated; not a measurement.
{"formula": "Sc5SbAs4", "space_group": "I4/m", "property": "plasma frequency and Fermi velocity", "method": {"name": "r²SCAN", "program": "The DFT code and BoltzTraP2 26.3.1", "known_error": "In our tests on 28 metals, its plasma frequencies missed the measured ones by 13% in the median and were mostly too high, most of all in the magnets Fe and FeSn, at 1.7 and 2.6 times the measured."}, "notes": ["BoltzTraP2 interpolated the bands from 168 irreducible k-points. The sums over the Fermi surface are at 300 K, without spin–orbit coupling. The plasma frequency is Drude's, unscreened. All electrons are taken to have one mean free path λ, which isn't calculated. Correlations that make electrons heavier are left out."], "values": {"plasma_frequency_eV": 2.63, "rms_fermi_velocity_1e5_m_per_s": 7.03, "resistivity_times_mean_free_path_1e-16_ohm_m2": 50.9, "lowest_plasma_frequency_eV": 2.6, "highest_plasma_frequency_eV": 2.64, "resistivity_times_mean_free_path_along_best_axis_1e-16_ohm_m2": 50.1, "resistivity_times_mean_free_path_along_worst_axis_1e-16_ohm_m2": 52.6}, "structure": {"cell": {"a": 8.78, "c": 5.577}, "sites": [["Sc", "2a", 0, 0, 0], ["Sc", "8h", 0.1886, 0.3965, 0], ["Sb", "2b", 0, 0, 0.5], ["As", "8h", 0.1032, 0.7004, 0]], "relaxed_in": "r²SCAN", "starting_structure": "a calculated one from the Alexandria database"}, "ground_state": {"method": "r²SCAN", "program": "dft", "energy_above_hull_meV_per_atom": 28, "magnetic_order": "none"}, "notes_on_the_results": {"notes": ["The plasma frequency is 2.64 eV in the ab plane and 2.60 along c, with a root mean square of 2.63. On their own k-mesh, these sums have 0.12 states per eV and atom at the Fermi level.", "The resistivity times λ is 50.1 × 10⁻¹⁶ Ω m² in the ab plane and 52.6 along c, with a harmonic mean of 50.9."]}, "run_times": {"this_property": ["r²SCAN single point with band energies, 3 runs (10 atoms, 256 k-points): from 6 s (bands at 56 k-points) to 17 s (bands at 320 k-points) on 16 vCPUs (AMD EPYC), summing to 31 s.", "BoltzTraP2, band interpolation and Boltzmann transport, 2 runs (10 atoms, 6 bands): 5 s (56 irreducible k-points) and 5 s (168 irreducible k-points) on 4 vCPUs (AMD EPYC).", "Together these used 8.9 vCPU-minutes."]}}